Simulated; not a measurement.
{"fragment": "Al(Me-amd)(CH3)", "formula": "AlC5H12N2", "abbreviations": {"Me-amd": "N,N'-dimethylacetamidinate, C4H9N2"}, "face": "Co(0001)", "about": "Part of a network of reactions for the thermal atomic layer deposition of Co on itself. The slab was cut from the crystal at rev-vdW-DF2's lattice (a = 2.478, c = 4.003 Å), and is 6.0 Å thick, with its lowest 50% of atoms held. It's a magnet in rev-vdW-DF2, with up to 1.7 μB on an atom, and the learned potentials that proposed its structures take no spin. In rev-vdW-DF2's tests of this slab with Cl, CO and an adatom, a finer k-mesh than the energies' moved an energy of adsorption by up to 0.02 eV (1.2%), a wider cell (where the site was the same) by 0.01 eV (0.7%), and more held layers by 0.02 eV (0.9%), where the percentages are of those energies' mean size. r²SCAN+rVV10 makes the clean slab a stronger magnet than rev-vdW-DF2 does (1.80 μB an atom against 1.67), and can stand apart on it: counted from CH₄ and H₂, it puts a C atom 0.67 eV higher, against at most 0.13 on the pure metals without spin.", "method": "Plane-wave PAW DFT. rev-vdW-DF2 made the structures and vibrations, from starts that learned potentials proposed, and r²SCAN+rVV10, optB88-vdW and RPBE are single points on those structures. optB88-vdW is close kin to rev-vdW-DF2, so their agreement shows little, and RPBE has no dispersion, so it binds large fragments too weakly. A star marks what is adsorbed. Each fragment is alone in its cell on a clean face, where a film that grows is crowded and rough. Energies are electronic, with no zero-point energy unless they say so. The slab is Co64, with its lowest 32 atoms held, in a cell of 0.85 nm² by 25 Å, with a dipole correction. Its k-mesh is 2×2 shifted for structures and 3×3 shifted for energies, which are extrapolated from a Gaussian smearing of 0.2 eV. Each energy had a search for lower electronic states. rev-vdW-DF2's also tested for a magnet, and the other methods have spin only where it found one. Free molecules and solids were relaxed in rev-vdW-DF2 too, in cells and meshes of their own, and each method has one cutoff for them and the slab. Atoms count as bonded within 1.22 times the sum of their covalent radii plus 0.1 Å, and hollows of different stacking aren't told apart. Wavenumbers are with the slab held still, so by the reduced mass the stretch of a bond to one of its atoms is too low, by up to about half where that atom is much the lighter.", "search": "The learned potential PET-MAD relaxed 112 starts, which were made by docking it at random sites. It then tried 96 changes to the lowest. Another learned potential relaxed 144 more starts. DFT relaxed 5 of the proposed structures.", "known_errors": ["Against 9 binding energies of H, O and small molecules on Ru, Rh and Ir, derived from measurements, the mean absolute error was 0.33 eV (29% of the mean size) in rev-vdW-DF2, 0.49 (43%) in r²SCAN+rVV10, 0.33 (29%) in optB88-vdW and 0.29 (25%) in RPBE. In rev-vdW-DF2, all of them were too strong. RPBE's error is mostly that of NH₃ and two alkanes, which it binds too weakly or not at all. In rev-vdW-DF2, 7 differences between them of over 0.2 eV (0.61 on average) were 25% off, and 100% had the right sign. So rev-vdW-DF2 missed our pass mark (0.2 eV and 25%, with differences under 50% off and 85% right in sign). Trends between faces are barely tested. No measured case had a halogen, a precursor or a large ligand, or was on Mo or a compound.", "In all 26 whole reactions that were checked against tabulated enthalpies (of metal halides, carbonyls and RuO₄), all four methods put the way from the gaseous precursor to the film too far uphill, by a mean 1.6 to 1.9 eV a molecule (47% to 57% of the mean size). Their spread doesn't show this error, and how it's shared among the steps is unknown.", "A random 75 early fragments were searched again, about three times as hard and from another seed. In rev-vdW-DF2 that found a state over 0.1 eV lower (3% of a mean formation energy) in 6 of them, by at most 0.8 eV. The larger ones among them had had about 50 to 65 starts on PET-MAD, where later ones have 112."], "first_starts_that_became_something_else_on_PET-MAD": {"Al(Me-amd)* + CH3*": 8, "Al(CH3NC(CH2)NCH3)(CH3)* + H*": 2}, "formation_energy_eV": {"reaction": "Al(solid) + 5 CH4(g) + 2 NH3(g) → Al(Me-amd)(CH3)* + 7 H2(g)", "rev-vdW-DF2": 2.32, "r²SCAN+rVV10": 2.75, "optB88-vdW": 2.01, "RPBE": 4.97, "range": "2.96 eV, 98% of their mean size (0.74 eV without RPBE)", "signs": "agree"}, "in_rev-vdW-DF2": {"bonded": "Al to 3 Co; N to 1 Co (×2)", "bonds_to_the_slab_Å": {"Al1–Co(s)": [2.32, 2.77, 2.77], "N10–Co(s)": [2.29], "N16–Co(s)": [2.28]}, "own_bonds_Å": {"Al1–C2": 1.97, "Al1–N10": 2.02, "C6–N10": 1.46, "Al1–C11": 2.42, "N10–C11": 1.35, "C11–C12": 1.49, "Al1–N16": 2.02, "C11–N16": 1.35, "N16–C17": 1.46}, "bader_charge_e": 0.62, "bader_charges_e": {"Al1": 2.15, "C2": -0.69, "C6": 0.33, "N10": -1.3, "C11": 0.92, "C12": 0.01, "N16": -1.3, "C17": 0.33}, "work_function_eV": {"clean": 5.21, "with_it": 3.68}, "d_band_centre_of_the_bonded_atoms_when_clean_eV": -1.39, "moment_of_the_cell_μB": {"clean": 106.89, "with_it": 106.05}, "largest_move_of_a_slab_atom_Å": 0.12, "wavenumbers_cm-1": "48 59 65 79 84 89 96 115 137 141 183 208 224 227 250 284 286 332 389 518 549 555 622 640 654 784 922 995 1032 1084 1096 1114 1128 1159 1183 1339 1347 1379 1392 1397 1404 1407 1422 1428 1430 1440 1449 1454 2883 2884 2920 2932 2941 2942 2985 2986 2996 3004 3005 3042", "poses_and_their_eV_above_it_on_the_structures_mesh": [["Al to 3 Co; N to 1 Co (×2)", 0.0], ["Al to 3 Co; N to 1 Co (×2); C to 1 Co", 0.0], ["Al to 3 Co; N to 1 Co", 0.01], ["Al to 3 Co; N to 2 Co; C to 1 Co; N to 1 Co", 0.13], ["Al to 3 Co; N to 2 Co; C to 1 Co; N to 1 Co", 0.16]], "structure_Å": "Al1 0.00 0.00 2.12; C2 0.90 -0.53 3.79; H3 1.92 -0.10 3.82; H4 1.01 -1.62 3.83; H5 0.35 -0.19 4.68; C6 -2.93 -1.06 3.01; H7 -2.67 -2.07 2.69; H8 -2.87 -1.01 4.12; H9 -3.98 -0.87 2.70; N10 -2.00 -0.12 2.40; C11 -2.01 1.18 2.76; C12 -3.09 1.81 3.58; H13 -4.06 1.34 3.37; H14 -2.87 1.68 4.66; H15 -3.15 2.88 3.37; N16 -0.87 1.80 2.39; C17 -0.51 3.07 3.01; H18 0.50 3.34 2.68; H19 -1.19 3.89 2.71; H20 -0.52 3.00 4.11; Co(s) -1.88 -0.35 0.12; Co(s) 0.66 -0.38 -0.08; Co(s) -0.63 1.82 0.12"}, "run_times": ["a search for a fragment's poses with the learned potential PET-MAD (84 atoms): 718 s on 16 vCPUs (AMD EPYC).", "relaxations with a learned potential, and not DFT (84 atoms): 24 s on one shared H100.", "rev-vdW-DF2 relaxation of a slab, 6 runs (64 to 84 atoms): 82 to 959 s each on 16 vCPUs (AMD EPYC, Intel Xeon).", "rev-vdW-DF2 single point on a slab, with a search for lower electronic states, 4 runs (64 to 84 atoms): 125 to 765 s each on 16 vCPUs (AMD EPYC, Intel Xeon).", "r²SCAN+rVV10 single point on a slab, with a search for lower electronic states, 2 runs (64 to 84 atoms): 301 to 361 s each on 16 vCPUs (AMD EPYC).", "optB88-vdW single point on a slab, with a search for lower electronic states, 2 runs (64 to 84 atoms): 136 to 328 s each on 16 vCPUs (AMD EPYC, Intel Xeon).", "RPBE single point on a slab, with a search for lower electronic states, 2 runs (64 to 84 atoms): 103 to 737 s each on 16 vCPUs (AMD EPYC, Intel Xeon).", "rev-vdW-DF2 force constants of an adsorbate by finite differences in the DFT code, 4 runs (84 atoms): 799 to 1,195 s each on 16 vCPUs (AMD EPYC)."]}